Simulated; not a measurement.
{"formula": "Ba3Sr7In4", "space_group": "C2/m", "property": "orbital make-up of the electronic states", "method": {"name": "r²SCAN, with Löwdin's projections of the states", "program": "our DFT code", "known_error": "In our tests on 61 crystals, our DFT code and VASP agreed within 0.05 eV on a centre and 1 point on a share nine times in ten, but another choice of orbitals often changes a share by 10 to 60% of itself, and typically moves a centre by 0.1 eV, or by 0.3 for an early metal's d and 0.7 for a metal's p."}, "notes": ["Our DFT code projects the states on free atoms' orbitals, made orthogonal by Löwdin's method, and our own script averages over energy, so counts and shares are approximate.", "A shell's centre is the mean energy of the middle 80% of its filled states, over all its element's atoms, and its marks are the means around their 10% and 90% points. Its count includes its share of the bonds, so a formally empty shell has one too.", "Energies are from the Fermi level, and states are counted down to −17 eV. A shell may have gaps between its marks, so its centre is a mean and needn't be a level. Weight in a distant band can pull a mark far out, and the centre too.", "Densities of states are of both spins, and are converged to about 5%, except beside narrow peaks and in dips. Those at the Fermi level are averaged over about 0.1 eV, so beside a steep edge they take in its tail.", "The rest of the states lies in shells that aren't named, such as most elements' outer s, or in no orbital, as between the atoms. Most metals' empty p shells aren't projected on, so their neighbours' counts and shares take in part of that weight.", "The empty d shells of Ba and Sr are projected on for the shares, and not for the counts.", "The d shells of Ba and Sr are wide enough to take in part of the neighbours' states, so their weight at the Fermi level can be too high.", "These states are calculated without spin–orbit coupling, which would split Ba 5p and In 5p."], "caution": "The crystal's structure or ground state is in some doubt; see the notes after the results.", "values": {"filled_shells": {"Ba 5p": {"electrons_per_atom": 6.0, "centre_eV": -14.48, "lower_mark_eV": -14.6, "upper_mark_eV": -14.3}, "In 5s": {"electrons_per_atom": 1.7, "centre_eV": -4.89, "lower_mark_eV": -5.3, "upper_mark_eV": -3.4}, "In 5p": {"electrons_per_atom": 3.6, "centre_eV": -0.73, "lower_mark_eV": -1.7, "upper_mark_eV": -0.1}}, "states_at_the_fermi_level_per_eV_per_atom": 0.67, "mean_states_per_eV_per_atom_in_ranges_from_the_fermi_level": {"−1.5 to 0 eV": 0.87, "−0.3 to 0 eV": 1.3, "0 to 0.3 eV": 0.44, "0 to 1.5 eV": 0.82}, "shares_at_the_fermi_level_percent": {"In 5p": 47, "Sr 4d": 31, "Ba 5d": 15, "the rest": 7}, "states_at_the_fermi_level_per_eV_per_atom_of_its_element": {"Ba 5d": 0.46, "Sr 4d": 0.42, "In 5s": 0.008, "In 5p": 1.09}}, "structure": {"cell": {"a": 19.72, "b": 5.891, "c": 13.803, "beta": 129.49}, "sites": [["Ba", "2a", 0, 0, 0], ["Ba", "4i", 0.3052, 0, 0.2709], ["Sr", "2c", 0, 0, 0.5], ["Sr", "4i", 0.1725, 0, 0.3974], ["Sr", "4i", 0.3114, 0, 0.9729], ["Sr", "4i", 0.4737, 0, 0.6987], ["In", "4i", 0.0897, 0, 0.8232], ["In", "4i", 0.3069, 0, 0.7206]], "relaxed_in": "r²SCAN", "starting_structure": "a calculated one from the Alexandria database"}, "ground_state": {"method": "r²SCAN", "program": "our DFT code", "energy_above_hull_meV_per_atom": 56, "magnetic_order": "ferromagnetic", "kind_of_order_is_decided_in_this_method": false}, "notes_on_the_results": {"notes": ["Within 1.5 eV of the Fermi level the density of states, per eV and atom and averaged over about 0.1 eV, is highest (1.55) at −0.25 eV. It stays above half of that from −0.78 to −0.03 eV. Within 1.5 eV of the Fermi level it is lowest (0.38) at +0.20 eV.", "The remaining notes are on the crystal's structure and ground state.", "The magnetic order is undecided, since a rougher run with opposed spins, which are slight within the atomic spheres, ended near or below parallel spins and wasn't followed up. DFT often gives a metal weak moments that the real one lacks, so this one's may not be real."]}, "run_times": {"this_property": ["Our DFT code, r²SCAN single point with density of states, with its SCF unconverged (14 atoms, 7×7×7 k-mesh, 12×12×12 k-mesh for the density of states, spin-polarised): 9.7 min on 16 vCPUs (AMD EPYC).", "Our DFT code, r²SCAN single point with density of states, 2 runs (14 atoms, 7×7×7 k-mesh, 12×12×12 k-mesh for the density of states, spin-polarised): 22 min each on 32 vCPUs.", "Our DFT code, r²SCAN single point with density of states, 2 runs (14 atoms, 10×10×10 k-mesh, 12×12×12 k-mesh for the density of states, spin-polarised): 52 to 66 min each on 16 vCPUs (AMD EPYC).", "Together these used 58 vCPU-hours.", "Of these, the runs added for the analysis of the shells (methods run: r²SCAN) used 15 vCPU-hours.", "Of these, the runs added for the analysis of the Fermi level (methods run: r²SCAN) used 43 vCPU-hours.", "A calculation may also rest on runs that weren't added for it."]}}